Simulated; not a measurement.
{"defect": "a dangling bond on O, backed by one Si", "passivant": "H", "place": "0.7 Å into the amorphous SiO₂ from interface 2, Si(111) under SiO₂", "stack": "SiO₂ on Si(111) (model 2)", "model": "The clean cell has 271 atoms and is 11.5 × 13.3 Å in the plane. It repeats 19 Å of Si and 11 Å of amorphous SiO₂, with no vacuum. In the plane the Si has r²SCAN's lattice constant (a = 5.444 Å). The film is one small, fully bonded network of about 2.3 g/cm³, which stands in for the glass. The channel's atoms with one, two and three bonds to O number 7, 0 and 4 at interface 1, and 10, 0 and 1 at interface 2. The cell is one of 48 networks that were annealed by switching bonds under a model of springs, with four H atoms on chosen sorts of site. The learned potential PET-MAD relaxed the lowest, and r²SCAN chose among eight for a low energy, a clean gap, a small field in the channel and a usual density. The cell was aged until 47 anneals and pushes with PET-MAD proposed nothing that r²SCAN put 0.01 eV lower. r²SCAN then relaxed its atoms and its period. A real interface has many local structures, and this is only one.", "method": "Plane-wave PAW DFT in our DFT code, with waves that fade out about a cutoff of 510 eV and end at 561, the one k-point (¼, ¼, ¼) and 0.01 eV of Gaussian smearing. The meta-GGA r²SCAN and the screened hybrid HSE06 each relaxed all the atoms, at a fixed lattice. The learned potential PET-MAD, which knows no charge, relaxed 11 starts of the bare defect and 13 with the passivant, and proposed their forms. Rough neutral single points, and then the relaxed states' orbitals, suggested which charges could be stable with the Fermi level between about -1.6 and 2.7 eV on HSE06's scale below. No charge past ±4 was tried, nor past ±2 in a cell that differs from the clean one only by an O atom or an added H. r²SCAN relaxed the likeliest forms, and any that were built by rule, with the charge +1, 0 or −1 when bare and 0 with the passivant. In each charge that the passivated one held, it also relaxed any new form among the lowest two that another learned potential found from those forms and 32 or more distortions. HSE06 relaxed the lowest of them, and further starts. Each charge's lowest state was then solved again with a free spin and a search for lower electronic states. A charge counts only if it stays at the defect, and its periodic images are removed by this study's own solution of Komsa and Pasquarello's model for layered dielectrics. The single points are only of the charges that HSE06 holds. So small a cell can't show a shallow level. A layer's band edges are calculated apart, in the same functional on a k-mesh, and lined up by the potential at its inner atoms. They are the bulk material's, and lack a thin layer's confinement, though a monolayer's are those of the lone sheet. A crystal's have r²SCAN's shift from spin–orbit coupling, which nothing else has, and a glass's lie in the tails of its bands. No energy has vibrations or temperature.", "known_errors": "Against 10 measured activation energies of H₂'s reaction with dangling bonds and of the H's loss, with zero-point terms, HSE06 was 0.35 eV off on average (16% of their size). That missed our marks, but beat predicting no change between like cases. The others' mean misses were: HISS 0.36 eV (17%), r²SCAN 0.39 eV (18%). At the Si and Ge of a channel, its barriers counted from H₂ in the gas were on average 0.33 eV too low (21%), and its energies to free an H atom 0.48 eV too high (18%). Some of the measured barriers count from H₂ dissolved in the oxide, which could move that first error by 0.1 eV (6%) either way. Those are all in Si, SiGe, SiC or SiO₂, and no other material's, passivant's or step's energy was checked. r²SCAN's anharmonic X–H stretches were on average 2.6% from 12 measured ones, some of them on free surfaces. That failed our check, as it did no better between like cases than predicting no change. Against 10 measured levels of dangling bonds at Si and SiC under SiO₂, HSE06 was 0.58 eV off on average (28% of the gap). That failed our check, as it did no better between like cases than predicting no change. On Si its +1/0 levels were on average 0.31 eV too low (28%), and its 0/−1 levels 0.13 eV too high (12%). On SiC those of a C adatom over a second-layer C, which may not be the measured centre, were 2.01 eV too high (62%). Against 46 measured levels of main-group defects in bulk crystals, placed in the middle of such stacks' channels, HSE06 gave a value for 43, and was 0.13 eV off on average (7% of the gap). That missed our marks, but beat predicting no change between like cases. Against 24 measured levels of transition metals placed likewise, HSE06 was 0.18 eV off on average (13% of the gap). That passed our check. Against 9 measured levels in insulators, which are less surely assigned, HSE06 gave a value for 7, and was 0.54 eV off on average (8% of the insulator's calculated gap), mostly too low. That missed our marks, but beat predicting no change between like cases. Against 36 measured valence offsets at insulators, HSE06 was 0.73 eV off on average (36% of their size), mostly too low. That missed our marks, but beat predicting no change between like cases. HSE06's isotropic hyperfine couplings were a median of 22% from 9 measured ones. That missed our marks, but beat predicting no change between like cases. This stack's HSE06 barrier for holes from Si into amorphous SiO₂, as a mean over its interfaces, is 0.78 eV (17%) under the median of 4 laboratories' measurements. This stack's HSE06 barrier for electrons from the valence edge of Si into amorphous SiO₂, as a mean over its interfaces, is 0.46 eV (11%) under the median of 2 laboratories' measurements. A 4×4 k-mesh moved r²SCAN's formation energies of seven defects by up to 0.03 eV (about 1%) in a stack on Si that is 12 Å wide, and a Si vacancy's by 0.18 eV (about 5%) in one of 11 Å. The search for forms had one round unless the method says two, and it can miss a lower one, above all in a glass. After one round, a harder search put some charge over 0.1 eV lower in r²SCAN in 18 of 70 random defects, by 0.55 eV on average (19% of those formation energies) and up to 1.3. After two, a third round did so in 8 of 50 others, by 0.47 eV on average (23% of those formation energies) and up to 1.0. A state with fewer than two unpaired electrons had our DFT code's light search for lower electronic states, and its standard one lowered none of 180 such states. In 139 defects, VASP's r²SCAN levels on the same structures differed by 0.02 eV on average (0.8% of the first layer's HSE06 gap). In 73 cases drawn at random, a wider search from another seed found a passivated form over 0.1 eV lower in r²SCAN for 21, by up to 3.44 eV (74% of its binding energy). In 69 cases, VASP's r²SCAN binding energy on the same structures differed by 0.03 eV on average (0.5%).", "notes": ["The passivated site is the clean stack's own, which was built round this H.", "In each charge the search preferred forms in which the passivant stays as a cap on that atom. One with other bonds can be lower.", "The lone interstitial: In HSE06's charge +1 it brings the new bond O205–H272. In HSE06's charge −1 it brings the new bond Si170–H272.", "Bare: The defect may have further levels in its own layer's wider gap, since a charge whose orbital lies in the bands of Si can't be kept on it here.", "With the passivant: No other charge was run, as no form had an orbital at the defect that could take one in that range. This cell can't show a shallow level.", "With the passivant: The defect may have further levels in its own layer's wider gap, since a charge whose orbital lies in the bands of Si can't be kept on it here."], "conventions": "Edges, levels and orbitals count from each functional's own valence edge of Si, where that layer comes nearest to the bare defect, though a lone interstitial inside that layer counts from the edge at its own place. A built-in field makes that edge vary with depth, which moves any energy that changes the charge. A binding energy is what it takes to remove the passivant, and a reaction energy is negative where passivation gives energy off. An energy at an edge or at mid-gap has the Fermi level there in Si, and each defect in its lowest held charge. Atoms keep their numbers in the clean stack, added ones follow those, and z runs across the layers. Each near atom is at its periodic image nearest the defect, so a bond may cross the cell's edge. An IAO charge is an atom's charge in our DFT code's intrinsic atomic orbitals.", "band_edges_eV": {"HSE06": {"Si": {"valence": 0.0, "conduction": 1.13}, "amorphous SiO₂": {"valence": -3.61, "conduction": 3.86}}, "HISS": {"Si": {"valence": 0.0, "conduction": 1.41}, "amorphous SiO₂": {"valence": -4.11, "conduction": 4.43}}, "TASK": {"Si": {"valence": 0.0, "conduction": 1.0}, "amorphous SiO₂": {"valence": -3.39, "conduction": 5.1}}, "r²SCAN": {"Si": {"valence": 0.0, "conduction": 0.76}, "amorphous SiO₂": {"valence": -3.02, "conduction": 3.34}}, "G₀W₀ from HSE06, in the bulk crystal, on HSE06's scale, with no like correction to the defect's levels": {"known_error": "G₀W₀'s edges aren't shown to be better than the hybrids'. It has no vertex terms or vibrations, its gap of Si is 1.41 eV, or 26% over the 1.12 measured at room temperature, and a start from r²SCAN made seven crystals' gaps 6 to 15% narrower.", "Si": {"valence": -0.55, "conduction": 0.86}}}, "binding_energy_eV": {"against a free H atom": {"with both in charge 0": {"HSE06": 4.63, "HISS": 4.9, "r²SCAN": 4.34}, "at the valence edge": {"HSE06": 4.63, "HISS": 4.9, "r²SCAN": 4.34}, "at mid-gap": {"HSE06": 4.32, "HISS": 4.53, "r²SCAN": 4.13}, "at the conduction edge": {"HSE06": 3.76, "HISS": 3.83, "r²SCAN": 3.75}}, "against interstitial H, as found at one place 1.5 Å into the amorphous SiO₂": {"at the valence edge, where HSE06 gives that the charge +1": {"HSE06": 2.55, "r²SCAN": 2.53}, "at mid-gap, where HSE06 gives that the charge +1": {"HSE06": 2.8, "r²SCAN": 2.69}, "at the conduction edge, where HSE06 gives that the charge −1": {"HSE06": 2.78, "r²SCAN": 2.69}}}, "reaction_energy_at_mid-gap_eV": {"exchanging atoms with H₂ molecules": {"HSE06": -2.06, "HISS": -2.27, "r²SCAN": -1.79}}, "effect on the gap of Si": {"bare, it has a deep level in the gap; with the passivant, it is neutral across the gap": ["HSE06", "HISS", "r²SCAN"]}, "lowest_held_charges_as_the_Fermi_level_rises_through_that_gap": {"bare": {"HSE06": ["0", "−1"], "HISS": ["0", "−1"], "TASK": ["0", "−1"], "r²SCAN": ["0", "−1"]}, "passivated": {"HSE06": ["0"], "HISS": ["0"], "r²SCAN": ["0"]}}, "charge_transition_levels_eV": {"bare": {"0/−1": {"HSE06": 0.25, "HISS": 0.33, "TASK": 0.1, "r²SCAN": 0.16}}, "passivated": "No deep level was found."}, "agreement_of_the_functionals": {"spread_of_the_binding_energy_at_mid-gap": "0.40 eV, or 9% of HSE06's binding energy", "all_give_the_reaction_with_the_elements_one_sign": true, "all_give_one_effect_on_the_gap": true}, "bare_at_mid-gap_in_HSE06": [{"charge": "−1", "net_spin_moment_mu_B": 0, "atoms": [{"atom": "O149", "bonds_angstrom": {"Si6": 1.549}, "iao_charge": -0.96, "iao_charge_in_the_clean_stack": -0.83}], "largest_move_of_a_host_atom_angstrom": {"within 5 Å": 0.24, "beyond": 0.06}, "localised_orbitals": [{"eV": -0.02, "spin": "both", "filling": 1.0, "share_on_the_near_atoms": 0.56, "largest_shares": {"O149": 0.24, "Si14": 0.14, "Si6": 0.08, "Si21": 0.06}}], "included_correction_for_periodic_images_eV": 0.11}], "passivated_in_HSE06": [{"charge": "0", "net_spin_moment_mu_B": 0, "atoms": [{"atom": "O149", "bonds_angstrom": {"H150": 0.963, "Si6": 1.647}, "bond_angles_degrees": [116.1], "iao_charge": -0.83, "iao_charge_in_the_clean_stack": -0.83}, {"atom": "H150", "bonds_angstrom": {"O149": 0.963}, "iao_charge": 0.4, "iao_charge_in_the_clean_stack": 0.4}], "distances_across_the_defect_angstrom": {"O149–H150": 0.96}, "largest_move_of_a_host_atom_angstrom": {"within 5 Å": 0.0, "beyond": 0.0}, "included_correction_for_periodic_images_eV": 0.0, "near_atoms_angstrom": {"O149": [0.27, -0.33, 0.23], "H150": [-0.27, 0.33, -0.23], "Si6": [0.31, -0.22, 1.87], "O248": [-0.77, 2.08, -1.04], "O224": [0.11, 0.53, -3.09], "Si184": [0.05, 2.01, -2.43], "Si21": [0.34, 2.04, 2.58], "H146": [-3.39, -0.28, 0.45], "Si14": [-1.59, -1.29, 2.78], "O247": [1.5, 2.61, -2.06], "Si156": [-1.8, 3.15, -0.35], "Si13": [2.25, -1.32, 2.59], "O261": [1.76, -2.43, -2.23], "O243": [1.69, -3.41, 0.21], "O218": [-1.86, -3.35, 0.47], "Si7": [-1.65, 3.08, 1.95], "O227": [-0.39, -3.69, -1.56], "Si177": [1.21, -3.64, -1.31], "O193": [-3.23, 2.65, -0.94]}}], "hydrogen's_vibrations_in_r²SCAN": {"charge": "0", "stretches_with_only_that_bond's_atoms_moving_per_cm": [{"bond": "O149–H150", "length_angstrom": 0.966, "with_H": {"harmonic": 3724, "anharmonic_fundamental": 3526}, "with_D": {"harmonic": 2711, "anharmonic_fundamental": 2606}}], "harmonic_modes_of_its_H_with_all_other_atoms_held_per_cm": [380, 904, 3614], "their_zero_point_energy_eV": {"H": 0.304, "D": 0.215}}, "higher_forms_with_the_passivant": {"charge 0": {"r²SCAN": [{"eV_higher": 0.07, "net_spin_moment_mu_B": 0}]}}, "run_times": ["r²SCAN relaxation in our DFT code, 5 runs (270 to 271 atoms): 91 to 334 s each on 16 vCPUs (AMD EPYC, Intel Xeon).", "search of the defect's forms with the learned potential PET-MAD, 4 runs (270 to 272 atoms): 196 to 797 s each on 16 vCPUs (AMD EPYC, Intel Xeon).", "r²SCAN single point with a search for lower states in our DFT code, 3 runs (270 to 271 atoms): 135 to 306 s each on 16 vCPUs (AMD EPYC, Intel Xeon).", "r²SCAN rough single points on the proposed forms in our DFT code, 6 runs (270 to 272 atoms): 40 to 160 s each on 16 vCPUs (AMD EPYC, AMD EPYC 9755, Intel Xeon 6975P-C).", "HSE06 relaxation in our DFT code (271 atoms): 445 s on 16 vCPUs (AMD EPYC).", "HSE06 single point with a search for lower states in our DFT code, 4 runs (271 to 272 atoms): 34 to 38 s each on one H100.", "HSE06 relaxation in our DFT code, 4 runs (270 atoms): 13 to 32 s each on one H200.", "HSE06 single point with a search for lower states in our DFT code, 2 runs (270 atoms): 33 to 38 s each on one H200.", "HISS single point with a search for lower states in our DFT code, 3 runs (270 to 271 atoms): 48 to 54 s each on one H200.", "TASK single point with a search for lower states in our DFT code, 3 runs (270 to 271 atoms): 114 to 239 s each on 16 vCPUs (AMD EPYC).", "r²SCAN relaxation in our DFT code, 26 runs (271 to 272 atoms): 9 to 20 s each on one H100.", "relaxations with a learned potential, and not DFT, 5 runs (271 to 272 atoms): 11 to 17 s each on one shared H100.", "r²SCAN single point with a search for lower states in our DFT code, 4 runs (271 to 272 atoms): 11 to 12 s each on one H100.", "HSE06 relaxation in our DFT code, 3 runs (271 to 272 atoms): 17 s each on one H100.", "HISS single point with a search for lower states in our DFT code (271 atoms): 50 s on one H100.", "r²SCAN displacements of hydrogen in our DFT code (271 atoms): 803 s on 16 vCPUs (AMD EPYC 9755)."]}